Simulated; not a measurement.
{"formula": "Na2PdIrF8", "space_group": "P-1", "property": "relaxed structure and formation energy", "method": {"name": "r²SCAN", "program": "Our DFT code, and our DFT code for spin–orbit coupling, in r²SCAN's locally collinear form", "known_error": "On oxides and halides in our tests, it missed measured formation enthalpies by 0.07 eV per atom and volumes by 1% on average. Its competing phases and elements may have used any of our builds. Put on one zero, their energies agreed within 0.13 meV per atom in nine of ten, but about one magnetic run in fifty ended in another state."}, "notes": ["The values with spin–orbit coupling rest on a further run, with no atom moved and the spins started along c. All the others leave it out. In our tests on six compounds, our DFT code and VASP differed by 0.01 eV per atom on average in the coupling's effect on the formation energy.", "The hull is built from a list of measured and predicted phases of these elements, in the same method. Most of those were relaxed by a learned potential and then loosely by DFT, which in a few left the potential's cell as it was.", "In our tests the cohesive energies of 22 transition metals missed by 0.4 eV per atom on average, and a compound carries its elements' errors in proportion.", "A label such as F1 counts that element's sites, in the structure's order.", "The formation energy is relative to bcc Na, fcc Pd (ferromagnetic in r²SCAN, unlike the real metal; the moments lower that metal by about 10 meV per Pd atom), fcc Ir and F₂ molecules.", "Our list of phases has no other structure of this formula, so none was compared.", "The magnetic orders were compared without spin–orbit coupling, which is strong on Ir, and can change which is lowest.", "r²SCAN can choose the wrong magnetic order, or give one to a crystal that really has none."], "caution": "Some of these results are doubtful; see the notes after them.", "values": {"formation_energy_eV_per_atom": -2.081, "energy_above_hull_meV_per_atom": 36, "cohesive_energy_eV_per_atom": 3.78, "band_gap_eV": 0.52, "gap_is_direct": true, "least_direct_gap_eV": 0.52, "density_g_per_cm3": 4.92, "volume_Å3_per_atom": 13.96, "magnetic_order": "ferromagnetic", "kind_of_order_is_decided_in_this_method": false, "net_moment_μB_per_formula_unit": 1.0, "formation_energy_with_spin_orbit_eV_per_atom": -2.099, "band_gap_with_spin_orbit_eV": 0.54, "dimensions_of_bonding": 3, "is_polar": false, "nearest_neighbours_Å": {"Ir–F": 1.91, "Pd–F": 1.95, "Na–F": 2.23}, "neighbours": {"Na": "6 F at 2.23 to 2.40 Å [NaF₆ octahedron, angles 78 to 103°]", "Pd": "6 F (2 at 1.95, 2 at 2.07 and 2 at 2.81 Å) [PdF₄ square]", "Ir": "6 F (2 at 1.91, 2 at 1.93 and 2 at 2.00 Å) [IrF₆ octahedron, angles 84 to 96°]", "F1": "1 Ir at 2.00 Å, 1 Pd at 2.07 Å (Ir–F–Pd 119°) and 1 Na at 2.40 Å", "F2": "1 Ir at 1.91 Å, 1 Na at 2.28 Å and 1 Pd at 2.81 Å", "F3": "1 Ir at 1.93 Å and 2 Na at 2.31 and 2.33 Å", "F4": "1 Pd at 1.95 Å and 2 Na at 2.23 and 2.24 Å"}, "shortest_distances_of_other_pairs_Å": {"Na–Na": 3.45, "Pd–Ir": 3.5, "Na–Pd": 3.69, "Na–Ir": 3.75}, "lowest_mixture_of_other_formulas": [{"formula": "Na2IrF6", "space_group": "P4_2/mnm", "share_of_atoms": 0.75, "formation_energy_eV_per_atom": -2.352, "structure_is_from": "OQMD"}, {"formula": "PdF2", "space_group": "Pa-3", "share_of_atoms": 0.25, "formation_energy_eV_per_atom": -1.412, "structure_is_from": "the Materials Project"}], "energy_above_that_mixture_meV_per_atom": 36}, "structure": {"cell": {"a": 4.899, "b": 4.912, "c": 6.998, "alpha": 87.27, "beta": 85.86, "gamma": 86.47}, "sites": [["Na", "2i", 0.4825, 0.4729, 0.7564], ["Pd", "1a", 0, 0, 0], ["Ir", "1b", 0, 0, 0.5], ["F", "2i", 0.1585, 0.1317, 0.7313], ["F", "2i", 0.2561, 0.1646, 0.3178], ["F", "2i", 0.2454, 0.6786, 0.5088], ["F", "2i", 0.2745, 0.6965, 0.0026]], "relaxed_in": "r²SCAN", "before_relaxation": {"source": "a calculated one from the Alexandria database", "space_group": "P-1", "cell": {"a": 4.967, "b": 5.086, "c": 7.074, "alpha": 87.31, "beta": 87.39, "gamma": 86.39}, "sites": [["Na", "2i", 0.4806, 0.4829, 0.756], ["Pd", "1a", 0, 0, 0], ["Ir", "1b", 0, 0, 0.5], ["F", "2i", 0.154, 0.1424, 0.7312], ["F", "2i", 0.2101, 0.1957, 0.3099], ["F", "2i", 0.2787, 0.7109, 0.4992], ["F", "2i", 0.2841, 0.7093, 0.0009]]}}, "notes_on_the_results": {"notes": ["DFT reaches this structure both by itself and after a learned potential has taken the relaxation's first steps. No distortion of lower symmetry was looked for, except any that an order of spins or orbitals brings, so the crystal may be unstable against one.", "The lowest orders that were compared lie within 1 meV per magnetic atom of each other, so in this method the crystal would order only below about 10 K, if at all, unless other pairs of spins couple more strongly.", "Through its 6 F, Na shares edges with 2 Na, and corners with 4 Pd and 4 Ir. Through its 6 F, Pd shares edges with 2 Ir, and corners with 8 Na. Through its 6 F, Ir shares edges with 2 Pd, and corners with 8 Na.", "The PdF₂ in the mixture lies 2 meV per atom below its usual form, which is in space group P4_2/mnm (COD 2310524).", "The magnetic order is undecided, since the lowest states are too close to rank with confidence.", "The band gap is direct, at the zone-boundary point k = (0, 0.5, 0). Both edges of the gap belong to the minority spin. The valence bands are as high at the zone-boundary point k = (0.5, 0, 0), to within 0.01 eV. Here k is in the reciprocal axes of the conventional cell.", "Without a U, the gap in r²SCAN of a compound with moments on an open d shell can be several times too narrow.", "Spin–orbit coupling takes its largest spin moment from 0.51 to 0.31 μB.", "The two runs' gaps are 0.57 eV with the coupling and 0.55 eV without it, and the gap that is given adds that change to the ground state's own. The spins' common axis was held where it started, and another may be lower in energy.", "With spin–orbit coupling, Ir's spin density can point many ways within each atom, and r²SCAN has no unique form for that. The run with it takes the locally collinear form, which follows the spin's direction at each point. The gap and Ir's spin can depend strongly on that choice, and on the code. The projected form, which is our DFT code's default and takes only the spin along one axis, tends to give narrower gaps, and the multicollinear form wider ones. None is known to be the most accurate. We haven't tested this form's energies or densities of states against another code."]}, "run_times": {"relaxation_and_ground_state": ["The learned potential PET-MAD, first guess at the structure, which DFT may not use (12 atoms): 14 s on 4 vCPUs (AMD EPYC).", "Our DFT code, r²SCAN single point, 4 runs (12 atoms): from 16 s (72 k-points, spin-polarised, light settings) to 52 s (60 k-points, spin-polarised) on 4 vCPUs (Intel Xeon), summing to 1.9 min.", "Our DFT code, r²SCAN single point, 14 runs (spin-polarised): from 7 s (12 atoms, 80 k-points, light settings) to 65 s (24 atoms, 120 k-points) on 16 vCPUs, summing to 4.8 min.", "Our DFT code, r²SCAN relaxation, 2 runs (12 atoms, spin-polarised): 18 s (60 k-points, 9 steps) and 50 s (108 k-points, 12 steps) on 16 vCPUs (Intel Xeon).", "Our DFT code, r²SCAN single point with band energies, 2 runs (12 atoms, 240 k-points, spin-polarised): 25 s (bands at 14 k-points) and 27 s (bands at 396 k-points) on 16 vCPUs (Intel Xeon).", "Our DFT code, r²SCAN single point with band energies (12 atoms, 72 k-points, bands at 15 k-points, spin-polarised): 59 s on 4 vCPUs (Intel Xeon).", "Our DFT code, r²SCAN+SOC single point with band energies (12 atoms, 72 k-points, bands at 15 k-points, with a search for the band edges over many further k-points): 2.6 min on 4 vCPUs (Intel Xeon).", "Together these used 2.2 vCPU-hours."]}}